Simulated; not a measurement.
{"material": "rutile TiO₂ with 2 Sc for Ti and 2 Cl for O in 8 formula units, in the lowest arrangement found, stress-free", "wanted": "its energy against competing phases", "series": ["rutile TiO₂ with 2 Sc for Ti in 8 formula units, made neutral, in the lowest arrangement found, stress-free: what makes it neutral changes", "rutile TiO₂ with 2 M for Ti and 2 Cl for O in 8 formula units, in the lowest arrangement found, stress-free: M changes", "rutile TiO₂ with n times 1 Sc for Ti and 1 Cl for O, in the lowest arrangement found, stress-free: the share changes"], "method": "Plane-wave PAW DFT in VASP 6.6.1 (a patched build, r10 and r13), at 0 K and without spin, in a neutral periodic cell, Ti₆Sc₂O₁₄Cl₂. It has a cutoff of 600 eV, mostly the GW potentials, a correction for Pulay stress, and 16 k-points, moved a quarter of a step off Γ. The learned potential PET-MAD relaxed all 96 distinct arrangements of the added and missing atoms. It then searched for distortions from 222 shaken starts, and PBEsol relaxed its lowest 4 minima and went on from the lowest. The arrangements had two searches, of which the second and longer favoured symmetric ones, and replaced the first only if PBEsol put it 3 meV per formula unit lower. As the cell repeats, its added Sc atoms form endless sheets of sites under 4.7 Å apart. Each functional relaxed the atoms and the lattice itself, and went on downhill wherever a vibration at Γ was unstable, alone or with a strain, whose stiffness was taken from the learned potential. So only distortions with this cell's period were tried. Each other phase has its own search and relaxations, in a cell and on a k-mesh of its own. The α-PbO₂-type cell had no test of its vibrations in DFT. PBEsol had put 5 other forms of the anatase cell, with up to 13.3% less volume, within 33 meV per formula unit of its own, so r²SCAN+rVV10 and the LDA then relaxed them too. Since the functionals then had different forms of the anatase cell, r²SCAN+rVV10, PBEsol and the LDA each relaxed another functional's form too. That gave no minimum of this phase over 0.5 meV per formula unit below the one that each functional already had, which may be such a form itself. Each functional's values are for the lowest minimum of this phase that it reached, to within 0.5 meV per formula unit, and any force constants that it takes from PBEsol are for PBEsol's own relaxation of that form or of its start. HSE06's energies are for the r²SCAN+rVV10 structures, as PBEsol's on a fine k-mesh plus the hybrid's change from it on a coarse one.", "definitions": "A formula unit is that of the undoped host, TiO₂, with its share of any added or missing atoms. Energies have no zero-point or thermal part, and no surfaces. A cell's framework is the bonds of the cations on Ti's sites, up to 1.3 times each one's mean length. The cell counts as its phase while it keeps most of the ideal framework's bonds, gains few others, and keeps roughly its shape, so it may be tilted, distorted, or rebuilt around a dopant. Coordinations are Hoppe's effective ones.", "known_errors": ["Against measurements, where the first method is judged by marks that were set beforehand.", "The enthalpy from undoped rutile to anatase, brookite and α-PbO₂-type TiO₂, in r²SCAN+rVV10, PBEsol, the LDA and HSE06: 3 changes are off by 169%, 287%, 240% and 305% of their mean size (mark 50%); the sign is right in 0, 0, 0 and 0 of 3 (mark 100%). That misses.", "Every method here puts undoped anatase, brookite and α-PbO₂-type TiO₂ below rutile, though all three are measured to lie above it.", "In four cases, finer k-meshes moved these energies by up to 1.5 meV per formula unit (6% of that difference), and HSE06's by up to 4 meV (1% of that one).", "A doped cell is one arrangement, and not an average over them. So the arrangement, and the cell's shape, can decide the sign of a change, and of a trend with the share.", "The learned potential slightly favours polar forms. Of the first 135 cells that were searched again from another seed, two ended lower, by 1 and 4 meV per formula unit. "], "doubts": ["Some of these results are doubtful; see the notes after them."], "the anatase phase's energy over the rutile one's, in meV per formula unit": {"r²SCAN+rVV10": 45.7, "PBEsol": -16.8, "LDA": 40.4, "HSE06": -70.8, "methods_agree_on_the_sign": "no"}, "the α-PbO₂-type phase's energy over the rutile one's, in meV per formula unit": {"r²SCAN+rVV10": -10.0, "PBEsol": -9.4, "LDA": -8.0, "HSE06": -3.7, "methods_agree_on_the_sign": "yes"}, "changes": {"from": "rutile TiO₂, stress-free", "the anatase phase's energy over the rutile one's, in meV per formula unit": {"r²SCAN+rVV10": 50.0, "PBEsol": 46.0, "LDA": 75.0, "HSE06": 20.5, "methods_agree_on_the_sign": "yes"}, "the α-PbO₂-type phase's energy over the rutile one's, in meV per formula unit": {"r²SCAN+rVV10": 16.6, "PBEsol": 13.0, "LDA": 20.5, "HSE06": 2.5, "methods_agree_on_the_sign": "yes"}}, "each_phase_in_r²SCAN+rVV10": {"rutile": {"space_group": "Imma", "a_b_c_A": [4.799, 4.799, 3.087], "volume_per_formula_unit_A3": 35.32, "mean_bond_A_and_coordination": {"Ti": [1.929, 5.0], "Sc": [2.121, 5.5]}, "framework's_bonds": {"ideal": 48, "lost": 0, "new": 0}, "largest_shift_from_an_ideal_site_A": 0.45, "HSE06_gap_eV": 3.66}, "anatase": {"space_group": "P1", "a_b_c_A": [3.825, 3.798, 11.444], "volume_per_formula_unit_A3": 41.03, "mean_bond_A_and_coordination": {"Ti": [1.918, 5.3], "Sc": [2.028, 4.1]}, "framework's_bonds": {"ideal": 48, "lost": 6, "new": 0}, "largest_shift_from_an_ideal_site_A": 1.06, "HSE06_gap_eV": 4.06}, "α-PbO₂-type": {"space_group": "P-1", "a_b_c_A": [4.915, 5.876, 4.982], "volume_per_formula_unit_A3": 35.33, "mean_bond_A_and_coordination": {"Ti": [1.909, 4.8], "Sc": [2.118, 4.9]}, "framework's_bonds": {"ideal": 48, "lost": 4, "new": 2}, "largest_shift_from_an_ideal_site_A": 0.73, "HSE06_gap_eV": 4.17}}, "notes_on_the_results": {"doubts": ["The anatase cell ends in a different form in each functional, so their values are for different structures, in which some distances differ by about 1.8 Å or more, even at one volume.", "The functionals end in different forms of the anatase cell, whose framework's bonds number 42 in r²SCAN+rVV10, 42 in PBEsol and 46 in the LDA.", "The α-PbO₂-type cell is partly rebuilt, since its framework has 2 bonds that the ideal phase lacks."]}, "run_times": ["a search with the learned potential PET-MAD, 3 runs (24 atoms): 199 to 207 s each on 16 vCPUs (AMD EPYC, Intel Xeon).", "a search with the learned potential PET-MAD, 3 runs (24 atoms): 164 to 263 s each on 32 vCPUs (AMD EPYC).", "PBEsol relaxation in VASP, 19 runs (24 atoms): 106 to 874 s each on 16 vCPUs (AMD EPYC, Intel Xeon).", "PBEsol forces on displaced atoms in VASP, 12 runs (24 atoms): 561 to 1,913 s each on 16 vCPUs (AMD EPYC, Intel Xeon).", "r²SCAN+rVV10 relaxation in VASP, 12 runs (24 atoms): 433 to 1,608 s each on 16 vCPUs (AMD EPYC, Intel Xeon).", "PBEsol permittivity and Born charges by perturbation theory in VASP, 4 runs (24 atoms): 919 to 1,515 s each on 16 vCPUs (AMD EPYC, Intel Xeon).", "r²SCAN+rVV10 forces on displaced atoms in VASP, 8 runs (24 atoms): 590 to 1,571 s each on 16 vCPUs (AMD EPYC).", "LDA relaxation in VASP, 10 runs (24 atoms): 117 to 942 s each on 16 vCPUs (AMD EPYC, Intel Xeon).", "LDA forces on displaced atoms in VASP, 10 runs (24 atoms): 79 to 922 s each on 16 vCPUs (AMD EPYC, Intel Xeon).", "r²SCAN+rVV10 relaxation under constant forces in VASP, 2 runs (24 atoms): 1,242 to 1,742 s each on 16 vCPUs (AMD EPYC).", "r²SCAN+rVV10 levels on a fine mesh in VASP (24 atoms): 506 s on 16 vCPUs (AMD EPYC).", "PBEsol relaxation under constant forces in VASP (24 atoms): 863 s on 16 vCPUs (AMD EPYC).", "PBEsol levels on a fine mesh in VASP, 4 runs (24 atoms): 287 to 459 s each on 16 vCPUs (AMD EPYC, Intel Xeon).", "LDA permittivity and Born charges by perturbation theory in VASP (24 atoms): 1,669 s on 16 vCPUs (AMD EPYC).", "LDA relaxation under constant forces in VASP (24 atoms): 568 s on 16 vCPUs (AMD EPYC).", "LDA levels on a fine mesh in VASP (24 atoms): 223 s on 16 vCPUs (Intel Xeon).", "HSE06 single point in VASP, 3 runs (24 atoms): 619 to 707 s each on 32 vCPUs (AMD EPYC).", "dielectric-dependent hybrid single point in VASP (24 atoms): 585 s on 32 vCPUs (AMD EPYC)."]}